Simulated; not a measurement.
{"formula": "Ga7AlAs8", "space_group": "F-43m", "property": "a dopant's or impurity's charge states, levels and formation energy", "of": {"defect": "interstitial Mn"}, "series": ["Guests between the atoms in Ga7AlAs8 (F-43m)", "Mn between the atoms in different crystals"], "results": {"r²SCAN": {"method": {"name": "r²SCAN supercell at one k-point, searched from several starting structures in PBEsol, corrected for its size, and set against HSE06's band edges, with the energies of the states that are stable or nearly so from a larger supercell of 128 atoms at four k-points", "program": "VASP 6.6.1 for the supercells and the alignment of the band edges, and our DFT code for the host's permittivities, gap in HSE06 and competing phases, with our own scripts for the search, the relaxations and the size correction", "known_error": "As it's run here, against 10 measured levels of interstitials (all in Si or Ge), this method was 0.08 eV off on average, or 7% of the gap (18% at worst), where guessing mid-gap is 27% off. Any that it didn't find in the gap (2) count as at its edge. That passed our mark. The tests of the method as it's run here weren't blind: the calculation, and our rules for which values count, were refined after results on those cases had been seen, though nothing was fitted to them. Formation energies were checked only for 8 interstitial 3d metals in Si, and were 0.43 eV (16%) from measured ones on average, and mostly too low.", "formation_energies": "They are VASP's, all lowered by 0.03 eV, which is our DFT code's difference from it on single points at a charge of +2, each with its own elements. That is because VASP's PAW files here are lighter."}, "values": {"host_band_gap_in_HSE06_eV": 1.48, "stable_charges": [2, 1, 0], "further_charges_may_be_stable": true, "transition_levels": [{"charges": "+2/+1", "above_valence_band_eV": 0.94, "below_conduction_band_eV": 0.54}, {"charges": "+1/0", "above_valence_band_eV": null, "below_conduction_band_eV": null}], "formation_energy_with_fermi_level_at_valence_band_top_eV": {"+2": 0.54, "+1": 1.49, "0": null}, "formation_energy_with_fermi_level_in_mid_gap_eV": 2.02, "growth_for_these_energies": {"favours_the_defect": "most", "chemical_potentials_from_elements_at_0_K_eV": {"Mn": -0.4}, "in_equilibrium_with": ["solid MnGa from the Materials Project", "solid GaAs from the Materials Project", "solid Mn₃As₂ from our own calculations"]}, "unpaired_electrons": {"+2": 5, "+1": 4}, "capture_of_a_carrier": {"check_of_the_relaxation_energy": {"method": "r²SCAN in VASP, on its own structures, corrected for each cell's size", "in_the_first_supercell_at_one_k_point_eV": 0.51, "in_128_atoms_with_four_k_points_eV": 0.55}, "charge_before": 1, "captures": "hole", "zero_phonon_line_eV": 0.95, "relaxation_energy_eV": 0.51, "mean_phonon_energy_meV": null, "huang_rhys_factor": null, "classical_barrier_to_nonradiative_capture_eV": null, "emission_peak_if_radiative_eV": 0.44, "emission_width_at_300_K_eV": 0.39}}, "bader_charges": {"method": "Bader's partition of r²SCAN's density in our DFT code, on VASP's structures and spins, in units of e. They are usually much smaller than formal charges.", "by_the_cell's_charge": {"+2": {"guest": 0.92, "nearest_neighbours": [{"element": "Ga", "count": 5, "mean_charge": 0.74, "in_the_perfect_crystal": 0.77}, {"element": "Al", "count": 1, "mean_charge": 2.09, "in_the_perfect_crystal": 2.1}, {"element": "As", "count": 4, "mean_charge": -1.01, "in_the_perfect_crystal": -0.94}]}, "+1": {"guest": 0.78, "nearest_neighbours": [{"element": "Ga", "count": 3, "mean_charge": 0.69, "in_the_perfect_crystal": 0.77}, {"element": "As", "count": 4, "mean_charge": -1.14, "in_the_perfect_crystal": -1.11}]}}}, "second_code": {"method": "Our DFT code repeated the stable states in r²SCAN as single points on VASP's structures and spins, with its own PAW files and its own energies of the elements. It then searched each for a lower electronic state, with the spin free and the atoms held. The structures, the band edges, any change in a larger supercell and any hydrogen-like estimate are taken from the first calculation, so those aren't checked.", "levels_above_valence_band": {"(+2/+1)": {"VASP_eV": 0.94, "dft_eV": 0.95, "difference_as_percent_of_the_gap": 0.5}}, "formation_energy_from_the_elements_in_mid_gap": {"VASP_eV": 1.66, "dft_eV": 1.63, "difference_as_percent": -1.9}, "search_by_charge": {"+2": "It found no state more than 0.05 eV lower.", "+1": "It found no state more than 0.05 eV lower."}}}, "HSE06": {"method": {"name": "HSE06 supercell at one k-point, with the atoms relaxed from where r²SCAN left them after a search in PBEsol, and corrected for its size, with r²SCAN's changes of energy in a larger supercell of 128 atoms at four k-points", "program": "Our DFT code, after the semilocal runs in VASP 6.6.1, with our own scripts for the search, the relaxations and the size correction", "known_error": "As it's run here, against 9 measured levels of interstitials (all in Si or Ge), this method was 0.13 eV off on average, or 12% of the gap (28% at worst), where guessing mid-gap is 26% off. Any that it didn't find in the gap (2) count as at its edge. That missed our pass mark, since it lacked over a fifth of the levels. It gave no value for 1 more. The tests of the method as it's run here weren't blind: the calculation, and our rules for which values count, were refined after results on those cases had been seen, though nothing was fitted to them."}, "values": {"host_band_gap_eV": 1.48, "stable_charges": [2, 1, 0], "further_charges_may_be_stable": true, "transition_levels": [{"charges": "+2/+1", "above_valence_band_eV": 1.13, "below_conduction_band_eV": 0.36}, {"charges": "+1/0", "above_valence_band_eV": null, "below_conduction_band_eV": null}], "capture_of_a_carrier": {"check_of_the_relaxation_energy": {"method": "r²SCAN in VASP, on its own structures, corrected for each cell's size", "in_the_first_supercell_at_one_k_point_eV": 0.51, "in_128_atoms_with_four_k_points_eV": 0.55}, "charge_before": 1, "captures": "hole", "zero_phonon_line_eV": 1.13, "relaxation_energy_eV": 0.55, "mean_phonon_energy_meV": null, "huang_rhys_factor": null, "classical_barrier_to_nonradiative_capture_eV": null, "emission_peak_if_radiative_eV": 0.58, "emission_width_at_300_K_eV": 0.41}}}, "DD-RSH-CAM": {"method": {"name": "DD-RSH-CAM supercell at one k-point, with the atoms relaxed from where r²SCAN left them after a search in PBEsol, and corrected for its size, with r²SCAN's changes of energy in a larger supercell of 128 atoms at four k-points", "program": "Our DFT code, after the semilocal runs in VASP 6.6.1, with our own scripts for the search, the relaxations and the size correction", "known_error": "As it's run here, against 9 measured levels of interstitials (all in Si or Ge), this method was 0.23 eV off on average, or 20% of the gap (54% at worst), and mostly too high, where guessing mid-gap is 26% off. Any that it didn't find in the gap (2) count as at its edge. That missed our pass mark, since it lacked over a fifth of the levels. It gave no value for 1 more. The tests of the method as it's run here weren't blind: the calculation, and our rules for which values count, were refined after results on those cases had been seen, though nothing was fitted to them."}, "values": {"host_band_gap_eV": 1.71, "stable_charges": [2, 1, 0], "further_charges_may_be_stable": true, "transition_levels": [{"charges": "+2/+1", "above_valence_band_eV": 1.44, "below_conduction_band_eV": 0.27}, {"charges": "+1/0", "above_valence_band_eV": null, "below_conduction_band_eV": null}], "capture_of_a_carrier": {"check_of_the_relaxation_energy": {"method": "r²SCAN in VASP, on its own structures, corrected for each cell's size", "in_the_first_supercell_at_one_k_point_eV": 0.51, "in_128_atoms_with_four_k_points_eV": 0.55}, "charge_before": 1, "captures": "hole", "zero_phonon_line_eV": 1.44, "relaxation_energy_eV": 0.46, "mean_phonon_energy_meV": null, "huang_rhys_factor": null, "classical_barrier_to_nonradiative_capture_eV": null, "emission_peak_if_radiative_eV": 0.98, "emission_width_at_300_K_eV": 0.37}}}}, "agreement": "The functionals r²SCAN, HSE06 and DD-RSH-CAM agree that this defect can turn positive (a donor level), and that it is stable at a charge of +2, +1 and 0. A level counts here however deep it is, and needn't dope the crystal. Further charges may be stable in each. The one level that can be compared is (+2/+1): r²SCAN, HSE06 and DD-RSH-CAM put it 64%, 76% and 84% of the way up their gaps, and differ by 20% of the gap. Levels that aren't settled in r²SCAN, HSE06 and DD-RSH-CAM are left out of this comparison, and may differ more. These results aren't independent: the hybrids start from r²SCAN's structures and spins, or from each other's, and try no other charge, and r²SCAN takes HSE06's band edges.", "formation_energy_from_the_elements_in_mid_gap": {"about": "The guest comes from its element at 0 K, and any atom that it replaces returns to its own, so no compound limits their chemical potentials. The Fermi level is in the middle of HSE06's gap, and each method has its own lowest charge there. The elements have r²SCAN's structures and magnetic orders in each method, but for weak moments and moves worth under 0.05 eV, and any change that r²SCAN found in a larger supercell is added in each. Unless it's noted otherwise, the r²SCAN and rev-vdW-DF2 values are VASP's, shifted by our DFT code's difference from it on single points in r²SCAN. The HSE06 value comes from the same code and supercells as its levels, with no dispersion forces. The rev-vdW-DF2 value comes from single points in VASP on r²SCAN's structures and spins, at each charge within 0.5 eV of the lowest in r²SCAN. HSE06's and rev-vdW-DF2's formation energies haven't been checked against measurements. HSE06's value rests on elemental Mn, and a hybrid is poorly suited to a magnetic metal.", "r²SCAN": {"program": "VASP, shifted towards our DFT code", "charge": 2, "energy_eV": 1.63}, "HSE06": {"program": "our DFT code", "charge": 2, "energy_eV": 1.07, "by_charge_with_fermi_level_at_valence_band_top_eV": {"+2": -0.41, "+1": 0.72}}, "rev-vdW-DF2": {"program": "VASP, shifted towards our DFT code", "charge": 2, "energy_eV": 2.14}, "agreement": {"on_the_sign": "they agree", "spread_eV": 1.07, "spread_as_percent_of_the_mean_size": 66}}, "explaining_quantities": {"about": "These are for the first supercell, and the charges that came out stable, except those whose energy is only an estimate. Each functional relaxes from the last one's structure, and stops once it's predicted to gain under 8 meV more (16 in r²SCAN, after its first step), so distances may be a few hundredths of an Å off its own minimum, or still the last one's. One k-point can split bonds that should be equal, by as much as 6% for a soft centre in a narrow gap, and so a splitting of that size doesn't show a real distortion. A guest's move off its site may be false too. Orbitals are Kohn–Sham ones at the supercell's one k-point, which misses the band edges, and count from that functional's own valence-band top with no correction for the cell's charge, so they aren't transition levels. The nearest atoms needn't all be bonded.", "host_band_edges_on_r²SCAN's_structure_with_the_mean_potentials_aligned": {"r²SCAN": {"valence_band_top_eV": 0.0, "conduction_band_bottom_eV": 1.06}, "HSE06": {"valence_band_top_eV": -0.17, "conduction_band_bottom_eV": 1.31}}, "host_static_permittivity_in_r²SCAN_principal_values": [13.1, 13.1, 13.1], "r²SCAN": {"moments_and_shares": "within VASP's atomic spheres", "by_charge": {"+2": {"nearest_atoms_Å": {"As": [2.51, 2.52, 2.51, 2.53], "Ga": [2.92, 2.92, 2.92, 2.92, 2.92], "Al": [2.93]}, "largest_move_of_a_host_atom_Å": 0.13, "the_cell's_moment_μB": 5, "moment_on_the_guest_μB": 4.07, "highest_filled_orbital": {"eV": -0.22, "percent_on_the_guest": 4}, "lowest_empty_orbital": {"eV": 1.23, "percent_on_the_guest": 56}}, "+1": {"nearest_atoms_Å": {"As": [2.46, 2.46, 2.6, 2.69], "Ga": [2.48, 2.89, 2.9, 3.04, 3.05]}, "largest_move_of_a_host_atom_Å": 0.23, "the_cell's_moment_μB": 4, "moment_on_the_guest_μB": 3.74, "highest_filled_orbital": {"eV": 0.73, "percent_on_the_guest": 48}, "lowest_empty_orbital": {"eV": 1.47, "percent_on_the_guest": 31}}}}, "HSE06": {"moments_and_shares": "Hirshfeld's and Voronoi's, in our DFT code", "by_charge": {"+2": {"nearest_atoms_Å": {"As": [2.52, 2.52, 2.52, 2.54], "Ga": [2.92, 2.93, 2.93, 2.93, 2.93], "Al": [2.94]}, "largest_move_of_a_host_atom_Å": 0.14, "the_cell's_moment_μB": 5, "moment_on_the_guest_μB": 4.23, "highest_filled_orbital": {"eV": -0.26, "percent_on_the_guest": 1}, "lowest_empty_orbital": {"eV": 1.79, "percent_on_the_guest": 15}}, "+1": {"nearest_atoms_Å": {"As": [2.46, 2.46, 2.62, 2.7], "Ga": [2.49, 2.91, 2.91, 3.04, 3.04]}, "largest_move_of_a_host_atom_Å": 0.24, "the_cell's_moment_μB": 4, "moment_on_the_guest_μB": 3.88, "highest_filled_orbital": {"eV": 0.78, "percent_on_the_guest": 32}, "lowest_empty_orbital": {"eV": 1.91, "percent_on_the_guest": 2}}}}, "DD-RSH-CAM": {"moments_and_shares": "Hirshfeld's and Voronoi's, in our DFT code", "by_charge": {"+2": {"nearest_atoms_Å": {"As": [2.54, 2.54, 2.54, 2.56], "Ga": [2.93, 2.93, 2.93, 2.93, 2.93], "Al": [2.94]}, "largest_move_of_a_host_atom_Å": 0.15, "the_cell's_moment_μB": 5, "moment_on_the_guest_μB": 4.45, "highest_filled_orbital": {"eV": -0.28, "percent_on_the_guest": 1}, "lowest_empty_orbital": {"eV": 1.9, "percent_on_the_guest": 7}}, "+1": {"nearest_atoms_Å": {"As": [2.51, 2.51, 2.62, 2.66], "Ga": [2.58, 2.94, 2.94, 3.04, 3.04]}, "largest_move_of_a_host_atom_Å": 0.25, "the_cell's_moment_μB": 4, "moment_on_the_guest_μB": 4.32, "highest_filled_orbital": {"eV": 1.22, "percent_on_the_guest": 14}, "lowest_empty_orbital": {"eV": 2.0, "percent_on_the_guest": 2}}}}}, "structure": {"host": {"relaxed_in": "r²SCAN", "relaxed_by": "our DFT code", "cell": {"a": 11.34}, "sites": [["Ga", "4a", 0, 0, 0], ["Ga", "24g", 0.0002, 0.25, 0.25], ["Al", "4b", 0.5, 0.5, 0.5], ["As", "16e", 0.3751, 0.3751, 0.3751], ["As", "16e", 0.875, 0.875, 0.875]], "starting_structure": "an ordered model of a disordered alloy, made by putting other elements into a structure from the Materials Project or the Crystallography Open Database and relaxing it with the learned potential PET-OMat"}, "defect_in_r²SCAN": {"supercell_vectors_Å": [[0.0, 11.34, 0.0], [-11.34, 0.0, 0.0], [0.0, 0.0, 11.34]], "the_16_nearest_atoms_from_the_guest_by_charge_Å": {"+2": [["As", 1.44, 1.44, 1.48], ["As", -1.46, 1.45, -1.44], ["As", 1.45, -1.46, -1.44], ["As", -1.46, -1.46, 1.47], ["Ga", -0.01, -0.01, -2.92], ["Ga", 0.0, 2.92, 0.01], ["Ga", 2.92, 0.0, 0.01], ["Ga", 0.0, -2.92, 0.01], ["Ga", -2.92, 0.0, 0.01], ["Al", -0.01, -0.01, 2.93], ["As", 1.43, 1.43, -4.25], ["As", 1.43, 4.26, -1.42], ["As", 4.26, 1.43, -1.42], ["As", -1.44, -1.44, -4.25], ["As", 4.26, -1.44, 1.45], ["As", -1.44, 4.26, 1.45]], "+1": [["As", 1.66, -1.49, -1.03], ["As", -1.5, 1.66, -1.03], ["Ga", 0.05, 0.06, -2.48], ["As", -1.35, -1.35, 1.77], ["As", 1.46, 1.46, 1.72], ["Ga", 0.13, -2.87, 0.37], ["Ga", -2.87, 0.13, 0.37], ["Ga", 3.02, 0.01, 0.37], ["Ga", 0.01, 3.02, 0.37], ["Ga", 0.06, 0.07, 3.24], ["As", -1.36, -1.35, -3.88], ["As", 1.47, 1.48, -3.87], ["As", -1.35, -4.19, -1.05], ["As", -4.2, -1.34, -1.05], ["Ga", -2.77, -2.76, -2.46], ["As", 4.33, 1.49, -1.06]]}}}, "notes": {"on all the methods": ["Charges from +5 to −1 were calculated, in a supercell of 64 atoms whose images lie 11.3 Å apart. There, at one mean-value k-point, away from Γ, VASP relaxed 172 defect structures with PBEsol, and then, with r²SCAN, the best at each charge that the defect held. A relaxation stops, often at its first step in the second functional, once it is predicted to gain under 4 meV more in the first or 8 meV in the second (16 after its first step), and that gain is counted. One that runs out of steps may have up to 50 meV left. The size correction (after Kumagai and Oba) uses a static permittivity of 13.1. Of the structures in PBEsol, 84 began from random places, at charges of +2, +1, 0 and −1, and one of these came to no usable end. An earlier best structure at each such charge was also relaxed further in PBEsol, towards a tolerance of 0.2 meV. Where PBEsol left other forms near the best there, the lowest few were relaxed in r²SCAN too. Last, six in PBEsol began from the best structure of a nearby charge. That stage, with its finds carried to nearby charges, lowered the first supercell's own state by 0.33 eV at −1. Since the first supercell's size can decide between close structures, one more of them, at a charge of +2, was relaxed in r²SCAN in a larger one too. No clearly lower state came of that.", "Only its likeliest places and some random ones were calculated, so a lower one may have been missed.", "A guest that takes a host atom's site, and leaves that atom between the others, can count as this defect too, but the search often misses such forms. The values aren't compared with those of the two as separate defects, which may cost less.", "Only the nearest neighbours are listed, so longer bonds may be left out.", "Every value leaves out spin–orbit coupling, which in r²SCAN narrows the host's gap by 0.10 eV (10%).", "The host was relaxed with its symmetry kept. On a coarser k-mesh that both codes took, VASP's gap with the supercell's PAW files differs from our DFT code's in HSE06 by −0.015 eV (−1.0%), and in DD-RSH-CAM by −0.066 eV (−3.8%). The conduction-band bottom is set by our DFT code's gap, so depths below it from VASP's cells would change by as much against VASP's own.", "DD-RSH-CAM's share of exact exchange comes from the electronic permittivity in r²SCAN, and wasn't made self-consistent. Fitted to the screening in the random-phase approximation on r²SCAN's bands, its inverse range is 1.20 Å⁻¹.", "The search can still miss a lower structure. In 91 settled defects of a random sample, twelve further random starting structures at each charge that they held lowered the least energy at some Fermi level by over 0.1 eV in 11, in r²SCAN's first supercell. The median of those falls was 0.4 eV (17% of the gap), and the largest 1.9 eV. Counting unstable charges too, 27 of 424 states fell by over 0.1 eV. This record's search had one more round than was tested there, and how often that still misses a structure wasn't measured.", "At a charge of −1, the search's last stage replaced its earlier state, for a gain of under 0.5 eV. That earlier state could still be the lower in a larger supercell or a hybrid.", "To scale any error here, 0.1 eV is 6.7% of this crystal's gap in HSE06. The tests and other runs of ours that the methods' notes cite mostly used earlier builds of the programs."], "on r²SCAN": ["Aligned by the mean electrostatic potential, HSE06's valence-band top lies 0.17 eV below r²SCAN's, and its conduction-band bottom 0.25 eV above r²SCAN's, whose gap is 1.06 eV with the supercell's settings. Unless it is said below, a deep level stays put while those edges move, so its depth changes by that edge's shift.", "With r²SCAN, VASP also relaxed the states that are stable or nearly so in a larger supercell, of 128 atoms whose images lie 16.0 Å apart, and corrected them likewise. That changed their energies by +0.03 eV at +2, 0.00 eV at +1 and +0.13 eV at 0. In that cell they and the perfect crystal were last relaxed with four k-points in place of one, which by itself changed their energies by up to 0.01 eV. But at 0 the run with four can't be used, as it didn't finish, moved the far atoms too or brought one of the defect's levels into a band. So the energy there is less sure, and takes that change from the nearest charge that has its own. The results include those changes, while the structures and the relaxation that follows a capture are the first cell's. Any other charge takes the change of the nearest one that was repeated. Counting from the valence-band top, the first cell alone gave (+2/+1) at 0.98 eV; (+1/0) at 1.47 eV.", "The level (+1/0) isn't given: a further electron may well be held like the one before it, but this method can't show how deeply. It isn't known whether the defect can turn negative.", "At a charge of +2, with five unpaired electrons and 91% of the atoms' spin on one Mn, it has 4 As at 2.52 Å, 5 Ga at 2.92 Å and 1 Al at 2.93 Å. At a charge of +1, with four unpaired electrons and 94% of the atoms' spin on one Mn, it has 4 As at 2.46 to 2.69 Å and 3 Ga at 2.48 to 2.90 Å.", "These energies put the crystal 2 meV per atom above its competing phases of other formulas, which is within the functional's error, so it is taken as level with them, which narrows the chemical potentials' range or fixes them. From its element at 0 K, whatever else that would form, it costs 0.40 eV less.", "At a charge of +1 the defect can capture a hole from the valence-band top, which frees 0.95 eV. The atoms then rearrange, by 27.7 amu^½ Å in mass-weighted distance, and give 0.51 eV to phonons, so the emission peaks at 0.44 eV. Of that relaxation, 0.06 eV is the correction for the cell's size, mostly for the ions' polarisation beyond it. The motion and its forces are only those within the cell. An atom moves by 1.5 Å or more, even to the nearest copy of the final structure. Any error in HSE06's gap passes into these energies. One pair of parabolas doesn't describe so long a move, so the phonons' energy, the Huang–Rhys factor and the barrier can't be trusted. This isn't the light of a transition within Mn's own d or f shells, which wasn't calculated. In our tests of an earlier version of this method in GaN, emission peaks were 0.15 to 0.9 eV too low, or 4 to 26% of its gap.", "Where Mn has a partly filled d or f shell, its levels are less sure, since r²SCAN misplaces such a shell. At a charge of −1 a state with four unpaired electrons lay lowest in PBEsol, but had some of its charge in a band. So the one that was kept, with two unpaired electrons, may be an excited state, and that charge more stable than it seems.", "These further numbers aren't settled. By r²SCAN's own states, at +5, +4, +3, +2, +1, 0 and −1, (+1/0) lies 0.12 eV inside the conduction band.", "These numbers aren't settled, and are only for information. With the Fermi level at the valence-band top, the formation energy came out at 2.96 eV or less at a charge of 0. A bound isn't a run's energy, but that of the next charge with a weakly bound carrier added.", "With the Fermi level at the valence-band top, the formation energy is 4.92 eV at a charge of −1. By these runs that charge is never stable, and in a larger cell the defect may not keep it.", "No formation energy is given at a charge of +5, where the spin that lay lowest in PBEsol had some of its charge in a band, so that the one that was kept may be an excited state.", "The chemical potentials rest on energies at 0 K in r²SCAN, by our DFT code, of the elements, the host and any competing phases, each relaxed within its symmetry and searched for lower magnetic states in small cells. Those phases were picked from lists of known and predicted crystals by earlier calculations and learned potentials' estimates, so one may have been missed. Unmeasured cells that seem to be only the host with a little of the guest weren't counted."], "on HSE06": ["Our DFT code then relaxed the perfect cell and seven of the defect's structures in HSE06, on the same lattice. The perfect cell's atoms hardly moved. The valence-band top and the gap of 1.48 eV are HSE06's by our DFT code for the crystal's own cell, whose atoms were relaxed likewise, but on a k-mesh and with its symmetry kept. That hardly changed the gap.", "At each structure's end our DFT code searched for a lower electronic state, with the net spin free. The atoms were held in that search, so it can miss a state that is lower only once they have moved. For the states that count it found none more than 0.03 eV lower.", "With r²SCAN, VASP also relaxed the states that are stable or nearly so in a larger supercell, of 128 atoms whose images lie 16.0 Å apart, and corrected them likewise. That changed their energies by +0.03 eV at +2, 0.00 eV at +1 and +0.13 eV at 0. In that cell they and the perfect crystal were last relaxed with four k-points in place of one, which by itself changed their energies by up to 0.01 eV. But at 0 the run with four can't be used, as it didn't finish, moved the far atoms too or brought one of the defect's levels into a band. So the energy there is less sure, and takes that change from the nearest charge that has its own. HSE06 wasn't run in that cell, and its energies at those charges are given the same changes. Any other charge takes the change of the nearest one that was repeated.", "As the Fermi level rises through the gap, the defect's charge goes from +2 to +1, then 0. (+2/+1) lies 1.13 eV above the valence-band top and 0.36 eV below the conduction-band bottom. (+1/0) isn't settled: at a charge of 0, a further electron may well be held like the one before it, but this method can't show by how much. It isn't known whether the defect can turn negative.", "Counting from the valence-band top, the study from r²SCAN's energies, in the same gap, has (+2/+1) at 0.95 eV; (+1/0) not settled.", "At a charge of +2, with five unpaired electrons and 84% of the atoms' spin on one Mn, it has 4 As at 2.53 Å, 5 Ga at 2.93 Å and 1 Al at 2.94 Å. At a charge of +1, with four unpaired electrons and 91% of the atoms' spin on one Mn, it has 4 As at 2.46 to 2.70 Å and 3 Ga at 2.49 to 2.91 Å.", "In HSE06 some of the charge is in a band at a charge of +5, so that state is left out.", "The defect's own relaxation in HSE06 gained 0.00 eV at +2, 0.01 eV at +1, 0.01 eV at 0 and 0.03 eV at −1.", "At a charge of +1 the defect can capture a hole from the valence-band top, which frees 1.13 eV. The atoms then rearrange, by 27.8 amu^½ Å in mass-weighted distance, and give 0.55 eV to phonons, so the emission peaks at 0.58 eV. Of that relaxation, 0.06 eV is the correction for the cell's size, mostly for the ions' polarisation beyond it. The motion and its forces are only those within the cell. An atom moves by 1.5 Å or more, even to the nearest copy of the final structure. Any error in HSE06's gap passes into these energies. One pair of parabolas doesn't describe so long a move, so the phonons' energy, the Huang–Rhys factor and the barrier can't be trusted. This isn't the light of a transition within Mn's own d or f shells, which wasn't calculated. This hybrid's light, as it's calculated here, wasn't checked against measurement.", "Where Mn has a partly filled d or f shell, its levels are less sure, since its starting structures and spins come from semilocal functionals, and a hybrid too can misplace such a shell.", "These further numbers aren't settled. By HSE06's own states, at +5, +2, +1, 0 and −1, (+1/0) lies 0.35 eV inside the conduction band."], "on DD-RSH-CAM": ["Our DFT code then relaxed the perfect cell and seven of the defect's structures in DD-RSH-CAM, on the same lattice. The perfect cell's atoms moved by up to 0.01 Å, which gained 0.00 eV, and the defect's structures were given the same moves beforehand. The valence-band top and the gap of 1.71 eV are DD-RSH-CAM's by our DFT code for the crystal's own cell, whose atoms were relaxed likewise, but on a k-mesh and with its symmetry kept. That hardly changed the gap. DD-RSH-CAM's share of exact exchange falls from 100% at short range to 9% at long range, which is the inverse of the crystal's electronic permittivity, and is half way between at 0.4 Å.", "At each structure's end our DFT code searched for a lower electronic state, with the net spin free. The atoms were held in that search, so it can miss a state that is lower only once they have moved. For the states that count it found none more than 0.03 eV lower.", "With r²SCAN, VASP also relaxed the states that are stable or nearly so in a larger supercell, of 128 atoms whose images lie 16.0 Å apart, and corrected them likewise. That changed their energies by +0.03 eV at +2, 0.00 eV at +1 and +0.13 eV at 0. In that cell they and the perfect crystal were last relaxed with four k-points in place of one, which by itself changed their energies by up to 0.01 eV. But at 0 the run with four can't be used, as it didn't finish, moved the far atoms too or brought one of the defect's levels into a band. So the energy there is less sure, and takes that change from the nearest charge that has its own. DD-RSH-CAM wasn't run in that cell, and its energies at those charges are given the same changes. Any other charge takes the change of the nearest one that was repeated.", "As the Fermi level rises through the gap, the defect's charge goes from +2 to +1, then 0. (+2/+1) lies 1.44 eV above the valence-band top and 0.27 eV below the conduction-band bottom. (+1/0) isn't settled: at a charge of 0, a further electron may well be held like the one before it, but this method can't show by how much. It isn't known whether the defect can turn negative.", "Counting from the valence-band top, the study from r²SCAN's energies, in HSE06's gap of 1.5 eV, has (+2/+1) at 0.95 eV; (+1/0) not settled. That puts (+2/+1) 0.54 eV below HSE06's conduction-band bottom.", "At a charge of +2, with five unpaired electrons and 89% of the atoms' spin on one Mn, it has 4 As at 2.55 Å, 5 Ga at 2.93 Å and 1 Al at 2.94 Å. At a charge of +1, with four unpaired electrons and 88% of the atoms' spin on one Mn, it has 4 As at 2.51 to 2.66 Å and 5 Ga at 2.58 to 3.04 Å.", "In DD-RSH-CAM some of the charge is in a band at a charge of +5 and −1, so those are left out.", "The defect's own relaxation in DD-RSH-CAM gained 0.02 eV at +2, 0.07 eV at +1 and 0.14 eV at 0.", "At a charge of +1 the defect can capture a hole from the valence-band top, which frees 1.44 eV. The atoms then rearrange, by 28.3 amu^½ Å in mass-weighted distance, and give 0.46 eV to phonons, so the emission peaks at 0.98 eV. Of that relaxation, 0.06 eV is the correction for the cell's size, mostly for the ions' polarisation beyond it. The motion and its forces are only those within the cell. An atom moves by 1.5 Å or more, even to the nearest copy of the final structure. Any error in DD-RSH-CAM's gap passes into these energies. One pair of parabolas doesn't describe so long a move, so the phonons' energy, the Huang–Rhys factor and the barrier can't be trusted. This isn't the light of a transition within Mn's own d or f shells, which wasn't calculated. This hybrid's light, as it's calculated here, wasn't checked against measurement.", "Where Mn has a partly filled d or f shell, its levels are less sure, since its starting structures and spins come from semilocal functionals, and a hybrid too can misplace such a shell.", "These further numbers aren't settled. By DD-RSH-CAM's own states, at +5, +2, +1, 0 and −1, (+1/0) lies 0.13 eV inside the conduction band. The energy of so spread an electron depends on the cell. At its one k-point, the perfect crystal's lowest empty level lies 0.39 eV above the conduction-band bottom, and the electron gains up to 0.15 eV by exchange with itself."]}, "run_times": ["HSE06 single point, with a search for lower states, in our DFT code, 2 runs (64 to 65 atoms): 328 to 556 s each on 8 vCPUs (AMD EPYC, Intel Xeon).", "HSE06 relaxation, with a search for lower states, in our DFT code, 9 runs (64 to 65 atoms): 191 to 3,000 s each on 8 vCPUs (AMD EPYC, Intel Xeon).", "HSE06 band edges of the host in our DFT code, 2 runs (16 atoms): 33 s each on 16 vCPUs (AMD EPYC).", "HSE06 relaxation of the host's own cell in our DFT code (16 atoms): 37 s on 16 vCPUs (Intel Xeon).", "DD-RSH-CAM single point, with a search for lower states, in our DFT code, 2 runs (64 to 65 atoms): 414 to 444 s each on 8 vCPUs (AMD EPYC).", "DD-RSH-CAM relaxation, with a search for lower states, in our DFT code, 9 runs (64 to 65 atoms): 244 to 3,140 s each on 8 vCPUs (AMD EPYC, Intel Xeon).", "DD-RSH-CAM band edges of the host in our DFT code, 2 runs (16 atoms): 34 to 36 s each on 16 vCPUs (AMD EPYC).", "DD-RSH-CAM relaxation of the host's own cell in our DFT code (16 atoms): 61 s on 8 vCPUs (AMD EPYC).", "HSE06 single point of a reference in our DFT code (29 atoms): 716 s on 8 vCPUs (AMD EPYC).", "r²SCAN single point, with a search for lower states, in our DFT code, 3 runs (64 to 65 atoms): 137 to 333 s each on 8 vCPUs (Intel Xeon).", "r²SCAN single point of a reference in our DFT code (29 atoms): 75 s on 8 vCPUs (AMD EPYC)."]}